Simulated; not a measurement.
{"formula": "GaTi4S8", "space_group": "F-43m", "property": "phonon-limited electrical resistivity", "method": {"name": "An attempt at harmonic phonons and their coupling to the electrons by linear response in r²SCAN, without spin–orbit coupling, and then at the Boltzmann equation, whose result our own script scales to the converged plasma energy", "program": "dft", "known_error": "In our tests it gave 0.35 to 1.6 times the measured resistivities of 37 compounds, and typically 0.85 times."}, "notes": ["The remaining notes are on the crystal's structure and ground state.", "Without a U, r²SCAN can turn an insulating sulfide or selenide with moments into a metal, as r²SCAN did GaV₄S₈ in our tests, though most such metals had no gap in HSE06 either.", "r²SCAN can give a metal moments that are too large, or that the real one lacks, and can choose the wrong order."], "caution": "Some of these results are doubtful; see the notes after them.", "structure": {"cell": {"a": 9.999}, "sites": [["Ga", "4a", 0, 0, 0], ["Ti", "16e", 0.3874, 0.3874, 0.3874], ["S", "16e", 0.1324, 0.1324, 0.1324], ["S", "16e", 0.6241, 0.6241, 0.6241]], "relaxed_in": "r²SCAN", "starting_structure": "a calculated one from the Materials Project"}, "values": {"resistivity_300K_microohm_cm": null}, "ground_state": {"method": "r²SCAN", "program": "dft", "energy_above_hull_meV_per_atom": 0, "magnetic_order": "antiferromagnetic"}, "notes_on_the_results": {"notes": ["No value is given. The ground state has moments, which a run in PBEsol didn't keep, and this calculation is of the crystal without them.", "Its Fermi surface has features that are too fine for the mesh. There were 3 runs, in which the phonons' mesh, the k-points and the Fermi surface's mesh stood for supercells of the following widths. At 14, 28 and 85 Å, the Fermi surface wasn't well resolved, and λ was 1.24. At 14, 28 and 113 Å, the Fermi surface wasn't well resolved, and λ was 1.23. At 14, 28 and 155 Å, the same happened. No larger mesh was tried, by our limits on a calculation's memory and time. The run for the linear response has 5.5 times as many states at the Fermi level as the ground state's, so its coupling could be that of another state. Relaxed again, its volume is 0.9% smaller. The run's numbers follow all the same. They may be far off.", "The DFT code relaxed the crystal again in r²SCAN, where its volume is 0.9% smaller. Linear response gave its harmonic phonons and their coupling to the electrons, on a mesh that stands for a supercell 14 Å wide. The electrons' smearing of 0.4 eV, with which the phonons were calculated, can hide a weak charge-density wave. For the sums over the Fermi surface, the phonons and their coupling were interpolated onto a much denser mesh.", "By the Boltzmann equation, phonons give a perfect crystal 192 μΩ cm at 300 K.", "Carriers, in r²SCAN: a plasma energy of 2.39 eV, 1.10 states per eV per atom at the Fermi level, and a root mean square speed of 0.19 × 10⁶ m/s. The density of states is averaged over much less than 0.1 eV, and a mean over that range differs from it.", "Scattering: λ = 1.23, and λ_tr = 1.43 with each collision counted by how much it turns the current. Half of λ_tr comes from phonons under 17.7 meV. The lifetime, by Drude's formula, is 4.45 fs.", "In μΩ cm, the resistivity is 1207 λ_tr over the square of the plasma energy in eV, times 0.94 for how fully 300 K excites the phonons, and times 0.67 for the rest: the current favours the states that scatter least, and the bands change within kT of the Fermi level. With only the temperature and the phonons' excitation changed, as in Ziman's formula, it rises by 0.370% per K at 300 K, and falls to 28.4 μΩ cm at 77 K, where that formula errs high. Half of the resistivity at 77 K comes from phonons under 14.4 meV.", "The mean free path, weighted by the current, is 1.19 nm. That is so short that a real crystal's resistivity would begin to saturate, below this value. A square wire 8 nm wide along an edge of the cubic cell would have 204 μΩ cm, if its walls scatter every electron diffusely. Wires in other directions may differ: in our two tests on cubic metals, they gave up to 7% more in NiAl, and about twice as much in ReO₃.", "By Drude's formula, the resistivity is scaled from the plasma energy on the Fermi surface's mesh to the converged one. The mean free path isn't scaled, and its change with the mesh isn't given. With an eighth of the points on the mesh for the Fermi surface, the resistivity comes out within 1%, and the wire's differs by under 1%. The density of states on the mesh for the Fermi surface is 28% above the converged one, so λ is probably about as much too high. The figure that is given for the states at the Fermi level is the converged one, and not the mesh's. These numbers are from the run at 14, 28 and 155 Å.", "The Fermi level lies on a narrow peak, where the density of states is 62% above its mean over about 0.2 eV either way. The smeared phonons don't feel that peak, and scattering would wash it out, so λ may be too high. Spin fluctuations are left out, and if they are strong here they would add to the resistivity."]}, "run_times": {"this_property": ["r²SCAN single point, 2 runs (13 atoms): 7 s (4×4×4 k-mesh) and 11 s (7×7×7 k-mesh) on 4 vCPUs (AMD EPYC).", "r²SCAN relaxation (13 atoms, 6×6×6 k-mesh, 5 steps): 8 s on 16 vCPUs (AMD EPYC).", "r²SCAN DFPT electron–phonon coupling with its ground state, Boltzmann resistivity and Eliashberg equations (13 atoms, 4×4×4 k-mesh, 2×2×2 q-mesh, 12×12×12 fine k- and q-mesh): 15 min on 16 vCPUs (AMD EPYC).", "r²SCAN DFPT electron–phonon coupling with its ground state, Boltzmann resistivity and Eliashberg equations, 2 runs (13 atoms, 4×4×4 k-mesh, 2×2×2 q-mesh): 11 min (22×22×22 fine k- and q-mesh) and 12 min (16×16×16 fine k- and q-mesh) on 60 vCPUs (Intel Xeon).", "Together these used 27 vCPU-hours."]}}